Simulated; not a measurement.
{"formula": "Sr3Ir2Sn4", "space_group": "C2/m", "property": "Mössbauer parameters", "of": {"nucleus": "119Sn"}, "method": {"name": "r²SCAN", "program": "dft", "known_error": "In our tests its isomer shifts missed 27 measured ones by 0.12 mm/s on average, and its splittings were typically a quarter off, and too large for tin(II)."}, "notes": ["The parameters are for atoms at rest. Velocities are for the γ ray of 23.87 keV. The splitting has the sign of eQVzz, for the excited level's tabulated quadrupole moment Q of −132 mb (Stone, IAEA, INDC(NDS)-0833, 2021). A site's number counts its element's sites in the structure's order.", "The isomer shift is against CaSnO₃ or SnO₂, from the density at the nucleus by a straight line that is fitted to the measured shifts of 27 sites. How well it ranks similar crystals hasn't been tested.", "Spin–orbit coupling is left out, which can move the gradients at and beside Ir and Sn. In our tests it moved some heavy elements' by next to nothing, and Bi's in Bi₂Se₃ by over half."], "values": {"sites": {"Sn1": {"isomer_shift_mm_per_s": 1.85, "quadrupole_splitting_mm_per_s": -1.71, "Vzz_1e21_V_per_m2": 20.1, "asymmetry": 0.39, "Vzz_axis": "at 70° to its shortest bond (to Ir)"}, "Sn2": {"isomer_shift_mm_per_s": 2.02, "quadrupole_splitting_mm_per_s": 1.64, "Vzz_1e21_V_per_m2": -18.5, "asymmetry": 0.65, "Vzz_axis": "at 41° to its shortest bond (to Ir)"}}, "mean_isomer_shift_mm_per_s": 1.94}, "structure": {"cell": {"a": 11.948, "b": 4.727, "c": 8.961, "beta": 104.25}, "sites": [["Sr", "2a", 0, 0, 0], ["Sr", "4i", 0.388, 0, 0.3084], ["Ir", "4i", 0.3009, 0, 0.6267], ["Sn", "4i", 0.11, 0, 0.402], ["Sn", "4i", 0.2855, 0, 0.9138]], "relaxed_in": "r²SCAN", "starting_structure": "a calculated one from the Alexandria database"}, "ground_state": {"method": "r²SCAN", "program": "dft", "energy_above_hull_meV_per_atom": 48, "magnetic_order": "none"}, "notes_on_the_results": {"notes": ["By Löwdin's projections, Sn1's valence shell holds 1.36 s and 2.79 p electrons, of which the p orbital along the axis of Vzz holds 0.83 electrons, and the two across it 0.98 each on average; Sn2's valence shell holds 1.36 s and 2.84 p electrons, of which the p orbital along the axis of Vzz holds 1.10 electrons, and the two across it 0.87 each on average. These counts move charge from anions to cations, so they compare only between sites with like neighbours, and to about 0.03 electron. In our tests such counts followed large changes of a gradient, but not always those of about 10%. In a few test crystals an s electron was worth about +3.6 mm/s of shift, and a p electron −0.4."]}, "run_times": {"this_property": ["r²SCAN single point with electric field gradients, 2 runs (9 atoms): 26 s (810 k-points) and 33 s (1,728 k-points) on 16 vCPUs (AMD EPYC).", "r²SCAN single point (9 atoms, 432 k-points): 18 s on 16 vCPUs (AMD EPYC).", "Together these used 21 vCPU-minutes."]}}